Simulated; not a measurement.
{"formula": "NaMnBi", "space_group": "P4/nmm", "property": "magnetic ordering temperature, exchange couplings and magnons", "method": {"name": "r²SCAN linear response, with a classical Monte Carlo", "program": "The DFT code and UppASD 6.0.2"}, "notes": ["The spins are turned slightly, with all the electrons free to relax, and the energy is mapped on E = −Σ J e·e over pairs of unit vectors, so a positive J favours parallel spins.", "The magnons are from linear spin-wave theory without anisotropy.", "The Curie–Weiss temperature is much rougher than an ordering temperature, and can have the wrong sign where couplings compete.", "A coupling's neighbours are the number of such pairs that an atom of its first site has, on average.", "With the same couplings, quantum spins S would have mean-field and Curie–Weiss temperatures (S + 1)/S times as large as these classical ones.", "The values leave out spin–orbit coupling.", "The remaining notes are on the crystal's structure and ground state.", "The ground state's two gaps alone don't show whether spin–orbit coupling has inverted the bands.", "Without spin–orbit coupling, the gap in r²SCAN+rVV10 of a compound of Pb, Bi or Po can be far wider than the real one, as it is in PbTe and Bi₂Te₃.", "With spin–orbit coupling a gap in r²SCAN+rVV10 is usually too narrow, unless the bands are inverted, so it needn't be nearer the real one than the gap without.", "r²SCAN+rVV10 can choose the wrong magnetic order, or give one to a crystal that really has none."], "caution": "Some of these results are doubtful; see the notes after them.", "values": {"neel_temperature_K": 260, "mean_field_temperature_K": 769, "curie_weiss_temperature_K": -1570, "model_keeps_the_order": true, "magnon_bandwidth_meV": 88, "fastest_magnon_speed_km_per_s": 25, "slowest_magnon_speed_km_per_s": 8.8, "mean_spins_with_what_they_induce_μB": {"Mn": 4.63}, "chief_couplings": [{"pair": "Mn–Mn", "distance_Å": 3.18, "neighbours": 4, "spins": "opposed", "J_meV": -75.8}, {"pair": "Mn–Mn", "distance_Å": 4.5, "neighbours": 4, "spins": "parallel", "J_meV": -26.6}, {"pair": "Mn–Mn", "distance_Å": 6.37, "neighbours": 4, "spins": "parallel", "J_meV": 1.5}, {"pair": "Mn–Mn", "distance_Å": 8.24, "neighbours": 8, "spins": "opposed", "J_meV": -0.7}]}, "measured": ["Measured: Néel temperature 375 K (PbFCl type)."], "structure": {"origin_choice": 2, "cell": {"a": 4.504, "c": 7.603}, "sites": [["Na", "2c", 0.25, 0.25, 0.3432], ["Mn", "2a", 0.75, 0.25, 0], ["Bi", "2c", 0.25, 0.25, 0.7712]], "relaxed_in": "r²SCAN+rVV10", "starting_structure": "a calculated one from the Materials Project"}, "ground_state": {"method": "r²SCAN+rVV10", "program": "dft", "energy_above_hull_meV_per_atom": 0, "magnetic_order": "antiferromagnetic"}, "notes_on_the_results": {"notes": ["In this calculation it is an insulator.", "All of one atom's couplings add up to: Mn +199 meV. In such a sum each counts as positive where it favours this order. The model fades them out between 7 and 14 Å, and each sum is of the faded ones, though the chief couplings are given whole. In the model, parallel spins lie 302 meV per spin above this order, with the structure held.", "In the model this order is stable against every small turn, so no spiral, canting or other order lies lower.", "In one direction its order has next to no stiffness, since its layers or chains are hardly coupled or since couplings cancel, and a lone layer or chain of such spins never quite orders. So the Monte Carlo's figure is only an estimate: the temperature at which the order spreads across the finite sample that was simulated, or across one of its layers. Whether and where the real crystal orders would depend on its anisotropy and on quantum fluctuations, which are left out. Couplings that oppose this order cancel 37% of those that favour it. The Monte Carlo's figure is sensitive to errors in that share.", "The response is on a k-mesh of 216 points, with a smearing of 0.05 eV.", "For Cr, Mn, Fe and Ni, r²SCAN's couplings are usually too strong (judging by Alaei et al., arXiv:2504.15764). Classical spins order too low, which partly hides that in the temperature."]}, "run_times": {"this_property": ["r²SCAN single point (6 atoms, 100 k-points, spin-polarised, light settings): 9 s on 4 vCPUs (AMD EPYC).", "r²SCAN single point with exchange couplings (6 atoms, 216 k-points, spin-polarised): 3.5 min on 16 vCPUs (Intel Xeon).", "UppASD, classical Heisenberg Monte Carlo temperature scan with the model's ground state and spin waves (2 spins and 150 couplings per cell, supercells of some thousands of spins): 2.0 min on 2 vCPUs (Intel Xeon).", "Together these used 60 vCPU-minutes."]}}